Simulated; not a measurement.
{"formula": "KAg2Br3", "space_group": "Pmmn", "property": "spin–orbit splittings at the band edges", "method": {"name": "r²SCAN with spin–orbit coupling", "program": "dft", "known_error": "In our tests on 11 semiconductors with no atom heavier than tellurium, r²SCAN's split-off energies were typically 5% under the measured ones (in Carrier and Wei, arXiv:cond-mat/0403409), while its gaps are usually too narrow, and its spin splittings have had only one test against measurement (Sakano et al., arXiv:1205.3005)."}, "notes": ["The bands, and so the gap, were made self-consistent with spin–orbit coupling, with no atom moved.", "The crystal has an inversion, which with time reversal keeps every level twofold, so no band's spins are split.", "Coordinates of k are in the reciprocal axes of the conventional cell.", "The remaining notes are on the crystal's structure and ground state.", "r²SCAN+rVV10 puts Cu's and Ag's filled d levels too high, so such a compound's gap is typically 1 to 2 eV too narrow, and can close."], "structure": {"origin_choice": 2, "cell": {"a": 6.058, "b": 12.872, "c": 4.313}, "sites": [["K", "2a", 0.25, 0.25, 0.241], ["Ag", "4e", 0.25, 0.5726, 0.2325], ["Br", "2b", 0.25, 0.75, 0.5475], ["Br", "4e", 0.25, 0.0606, 0.7592]], "relaxed_in": "r²SCAN+rVV10", "starting_structure": "a calculated one from the Alexandria database"}, "values": {"r²SCAN_gap_without_the_coupling_eV": 2.15, "r²SCAN_gap_with_the_coupling_eV": 2.13, "valence_top_at": "zone-boundary point k = (0.5, 0.5, 0.5)", "conduction_bottom_at": "Γ", "valence_spin_splitting_meV": 0, "valence_spin_splitting_coefficient_α_eV_Å": 0, "conduction_spin_splitting_meV": 0, "conduction_spin_splitting_coefficient_α_eV_Å": 0}, "ground_state": {"method": "r²SCAN+rVV10", "program": "dft", "energy_above_hull_meV_per_atom": 33, "magnetic_order": "none"}, "notes_on_the_results": {"notes": ["Without the coupling, neither edge is a threefold level that lies clear of the other bands, so no split-off energy is given."]}, "run_times": {"this_property": ["r²SCAN single point, 2 runs (12 atoms): 9 s (30 k-points) and 23 s (120 k-points) on 4 vCPUs (Intel Xeon).", "r²SCAN single point with band energies (12 atoms, 30 k-points, bands at 73 k-points): 6 s on 16 vCPUs (AMD EPYC).", "r²SCAN single point with band energies, 4 runs (12 atoms, 30 k-points): from 10 s (bands at 15 k-points) to 14 s (bands at 11 k-points) on 4 vCPUs (Intel Xeon), summing to 45 s.", "r²SCAN+SOC single point with band energies (12 atoms, 30 k-points, with a search for the band edges over many further k-points): 22 s on 16 vCPUs (Intel Xeon).", "Together these used 13 vCPU-minutes."]}}